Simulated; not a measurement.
{"formula": "Rb4LiCe3Se8", "space_group": "R-3m", "property": "orbital make-up of the electronic states", "method": {"name": "r²SCAN+rVV10, with Löwdin's projections of the states", "program": "our DFT code", "known_error": "In our tests on 61 crystals, our DFT code and VASP agreed within 0.05 eV on a centre and 1 point on a share nine times in ten, but another choice of orbitals often changes a share by 10 to 60% of itself, and typically moves a centre by 0.1 eV, or by 0.3 for an early metal's d and 0.7 for a metal's p."}, "notes": ["Our DFT code projects the states on free atoms' orbitals, made orthogonal by Löwdin's method, and our own script averages over energy, so counts and shares are approximate.", "A shell's centre is the mean energy of the middle 80% of its filled states, over all its element's atoms, and its marks are the means around their 10% and 90% points. Its count includes its share of the bonds, so a formally empty shell has one too.", "Energies are from the Fermi level, and states are counted down to −12 eV, or −17 for Rb 4p, Ce 5d and Se 4p. A shell may have gaps between its marks, so its centre is a mean and needn't be a level. Weight in a distant band can pull a mark far out, and the centre too.", "Densities of states are of both spins, and are converged to about 5%, except beside narrow peaks and in dips. Those at the Fermi level are averaged over about 0.1 eV, so beside a steep edge they take in its tail.", "The empty d shell of Rb isn't projected on, though those of Ca, Sr and Ba are. So the other atoms' figures take in part of that weight, and can read up to about a fifth higher than they would beside one of those three.", "Most metals' empty p shells aren't projected on, so their neighbours' counts and shares take in part of that weight.", "The d shell of Ce is wide enough to take in part of the neighbours' states, so its weight in the filled states and at the Fermi level can be too high.", "These states are calculated without spin–orbit coupling, which would split Ce 4f, Rb 4p and Se 4p.", "The remaining notes are on the crystal's structure and ground state.", "r²SCAN leaves the 4f electron of trivalent Ce at the Fermi level, which can make an insulator a metal. A partly filled 4f shell has several states in r²SCAN, and a calculation can end in one that is up to 0.1 eV per atom above the lowest.", "r²SCAN+rVV10 can give a metal moments that are too large, or that the real one lacks, and can choose the wrong order."], "caution": "The crystal's structure or ground state is in some doubt; see the notes after the results.", "structure": {"cell": {"a": 8.573, "c": 23.482}, "sites": [["Rb", "3a", 0, 0, 0], ["Rb", "9e", 0.5, 0, 0], ["Li", "3b", 0, 0, 0.5], ["Ce", "9d", 0.5, 0, 0.5], ["Se", "6c", 0, 0, 0.2341], ["Se", "18h", 0.1628, 0.8372, 0.1018]], "relaxed_in": "r²SCAN+rVV10", "starting_structure": "a calculated one from the Alexandria database"}, "values": {"filled_shells": {"Rb 4p": {"electrons_per_atom": 6.0, "centre_eV": -11.07, "lower_mark_eV": -11.6, "upper_mark_eV": -10.7}, "Ce 5d": {"electrons_per_atom": 2.0, "centre_eV": null, "lower_mark_eV": null, "upper_mark_eV": -1.7}, "Ce 4f": {"electrons_per_atom": 1.0, "centre_eV": -0.92, "lower_mark_eV": -1.9, "upper_mark_eV": 0.0}, "Se 4p": {"electrons_per_atom": 4.8, "centre_eV": -1.95, "lower_mark_eV": -3.0, "upper_mark_eV": -1.0}}, "states_at_the_fermi_level_per_eV_per_atom": 0.92, "mean_states_per_eV_per_atom_in_ranges_from_the_fermi_level": {"−1.5 to 0 eV": 0.69, "−0.3 to 0 eV": 0.21, "0 to 0.3 eV": 0.42, "0 to 1.5 eV": 1.71}, "shares_at_the_fermi_level_percent": {"Ce 4f": 100}, "states_at_the_fermi_level_per_eV_per_atom_of_its_element": {"Ce 5d": 0.005, "Ce 4f": 4.89, "Se 4p": 0.004}}, "ground_state": {"method": "r²SCAN+rVV10", "program": "our DFT code", "energy_above_hull_meV_per_atom": 38, "magnetic_order": "ferromagnetic", "kind_of_order_is_decided_in_this_method": false}, "notes_on_the_results": {"notes": ["Part of Ce 5d lies far down, among the s bands, which pull its lower mark down to −11.4 eV, and can pull its centre too, which comes out at −3.27 eV, so neither is given as a value.", "Within 1.5 eV of the Fermi level the density of states, per eV and atom and averaged over about 0.1 eV, is highest (5.20) at +0.90 eV. It stays above half of that from +0.78 to +1.13 eV. Unaveraged, it is under 0.002, as in a gap or a very light band, from about −0.68 to −0.07 eV.", "The remaining notes are on the crystal's structure and ground state.", "The magnetic order is undecided, since the lowest states are too close to rank with confidence.", "The ground state's Fermi level lies less than 0.1 eV above a gap of about 0.6 eV, with 1 electron between them for every 16 atoms, and less than 0.1 eV below a gap of about 0.4 eV, with 2 holes between them for every 16 atoms."]}, "run_times": {"this_property": ["Our DFT code, r²SCAN+rVV10 single point with density of states (16 atoms, 5×5×5 k-mesh, 10×10×10 k-mesh for the density of states, spin-polarised): 5.9 min on 16 vCPUs (Intel Xeon)."]}}